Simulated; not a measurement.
{"formula": "CrRh5Pd2", "space_group": "I4/mmm", "property": "magnetic ground state among collinear orders", "method": {"name": "r²SCAN", "program": "dft", "known_error": "On metals of V to Ni other than oxides and halides in our tests, it told rightly whether a magnet has a net moment or is an antiferromagnet in 82 of 96, made strong magnets' net moments 14% too large on average, and gave moments to 13 of 22 that have no magnetic order. Its competing phases and elements may have used any of our builds. Put on one zero, their energies agreed within 0.13 meV per atom in nine of ten, but about one magnetic run in fifty ended in another state."}, "notes": ["The moments are spins alone, and a site's is that within a sphere whose radius is about 0.4 of its atom's shortest bond.", "A label such as Rh1 counts that element's sites, in the structure's order.", "The polarisation is averaged over about 0.1 eV.", "Moments that are too large can reverse the polarisation's sign, as they do in iron.", "r²SCAN puts the magnetic metals Cr, Fe and Co too low in energy beside many of their compounds, so one that has been made can seem unstable, most of all where that element is among its competing phases.", "In our tests r²SCAN made most magnetic metals' net moments too large, a few by over half. A weak moment can be several times too large, and even a large one may not be real."], "caution": "Some of these results are doubtful; see the notes after them.", "structure": {"cell": {"a": 3.804, "c": 15.379}, "sites": [["Cr", "2a", 0, 0, 0], ["Rh", "2b", 0, 0, 0.5], ["Rh", "8g", 0, 0.5, 0.1194], ["Pd", "4e", 0, 0, 0.251]], "relaxed_in": "r²SCAN", "starting_structure": "a calculated one from the Alexandria database"}, "values": {"magnetic_order": "ferrimagnetic", "kind_of_order_is_decided_in_this_method": true, "net_moment_μB_per_formula_unit": 0.49, "magnetisation_T": 0.051, "site_moments_μB": {"Cr": 2.53, "Rh1": -0.32, "Rh2": -0.37, "Pd": -0.21}, "spin_polarisation_at_fermi_level_percent": 33, "list_of_orders": [{"order": "parallel spins on Cr", "energy_meV_per_magnetic_atom": 0}, {"order": "spins opposed in none of the Cr–Cr pairs at 3.80 Å and half at 8.15 Å", "energy_meV_per_magnetic_atom": 31}, {"order": "spins opposed in none of the Cr–Cr pairs at 3.80 Å and all at 8.15 Å", "energy_meV_per_magnetic_atom": 61}, {"order": "spins opposed in all of the Cr–Cr pairs at 3.80 Å and half at 8.15 Å", "energy_meV_per_magnetic_atom": 68}]}, "ground_state": {"method": "r²SCAN", "program": "dft", "energy_above_hull_meV_per_atom": 28}, "notes_on_the_results": {"notes": ["By their coarse meshes of k-points, the list's energies can be several meV off.", "The sites' moments are largely cancelled by an opposed spin that is spread over the other atoms and between them.", "This is the lowest state found from seven collinear starts. The list's distances and energies, per Cr, are from rougher runs with fewer k-points, on the structure relaxed from parallel spins. With the two compared states relaxed and with the full k-points, the best other state of short period whose large spins aren't parallel (spins opposed in none of the pairs at 3.80 Å and all at 8.15 Å) lies 68 meV per Cr higher. An order that turns over less often, as with two layers up and two down, or unevenly, as with one spin in four, lies closer to parallel spins, at +36 meV per Cr with the full k-points, but isn't counted as the best other state. The list leaves out further states, from +159 up."]}}